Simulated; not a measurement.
{"material": "amorphous Ta₀.₉Be₀.₁O₂.₃₅ on monolayer MoS₂", "family": "amorphous insulators on monolayer channels", "design": {"channel": "MoS2", "host": "Ta", "guest": "Be", "share": 0.1, "nitrogen": 0}, "what": "one cell of amorphous Ta₀.₉Be₀.₁O₂.₃₅", "formula": "Be3Ta26O68", "method": "Quenched from the melt with the learned potential PET-MAD, which also gave the vibrations, and relaxed with its cell in r²SCAN (our DFT code). The gap with vibrations is from one snapshot, so its difference from the gap at rest is noisy. A gap is at Γ. It passes over one filled level for every 20 anions, and up to as many empty ones that are spread over fewer than ten atoms. The optical permittivity is from r²SCAN in VASP.", "check_against_measurements": {"summary": "This method failed its check, against 20 barriers for holes by photoemission on MoS₂ and WS₂ of one or more layers. A change of insulator was 1.31 eV off (root mean square), where 0.5 was allowed and predicting no change gives 1.28. The values were 1.0 eV off, and the worst, one each of TiO₂ and ZnO, 2.5 eV. Three changes of channel on silica were 0.95 eV off, against 0.57. Six conduction edges by internal photoemission were from 0.4 eV too low to 1.4 eV too high. These figures are from before hydrogen was tethered to the anions in the melt. The channel's gap, which the barrier for electrons subtracts, is unchecked, as are the density, the permittivity and the bonds.", "properties": {}}, "caveats": ["By our own rule, a cell is partly crystallised if its cations' strongest Bragg peak is over half a perfect crystal's. Glassy ones have 0.15 to 0.4 of it, and some lie between.", "The hybrid's gaps of these glasses can miss those of real films by about 2 eV either way. Silica's is 9.9 eV against a measured 8.9 (Afanas'ev and Stesmans, 2000)."], "quench_ps": 14.4, "partly_crystallised": false, "density_g_cm3": 6.997, "optical_permittivity_zz": 4.039, "gap_ev": {"r2scan": 3.719, "hse06": 4.784, "dielectric_dependent_pbe0": 5.529, "dielectric_dependent_pbe0_with_vibrations": 5.163}, "cations": {"Be": {"anions_around": 4.0, "median_bond_angstrom": 1.635}, "Ta": {"anions_around": 5.654, "median_bond_angstrom": 1.958}}, "largest_force_left_ev_angstrom": 0.033, "structure_from_learned_potential": {"lattice_angstrom": [[11.34, 0.0, 0.0], [0.0, 11.34, 0.0], [0.0, 0.0, 11.34]], "sites_fractional": [["O", 0.2925, 0.9606, 0.8444], ["Ta", 0.3968, 0.8925, 0.7269], ["Be", 0.4222, 0.5416, 0.8985], ["Be", 0.0726, 0.0505, 0.875], ["O", 0.3662, 0.7165, 0.7042], ["O", 0.5992, 0.3489, 0.1724], ["O", 0.4704, 0.859, 0.926], ["Ta", 0.7256, 0.8349, 0.6075], ["O", 0.4955, 0.0228, 0.7222], ["Ta", 0.2236, 0.6003, 0.691], ["O", 0.743, 0.3474, 0.9369], ["O", 0.546, 0.8147, 0.6444], ["Ta", 0.5536, 0.7127, 0.0107], ["O", 0.5936, 0.1671, 0.3311], ["O", 0.6267, 0.373, 0.445], ["O", 0.9021, 0.6039, 0.0713], ["O", 0.8908, 0.9248, 0.1093], ["Ta", 0.6573, 0.0905, 0.7259], ["O", 0.8936, 0.8114, 0.6244], ["O", 0.9928, 0.4088, 0.9563], ["O", 0.2921, 0.8099, 0.0824], ["Ta", 0.6055, 0.9797, 0.01], ["O", 0.6282, 0.4698, 0.6712], ["Ta", 0.7986, 0.5005, 0.677], ["O", 0.6546, 0.577, 0.0341], ["Ta", 0.2267, 0.3165, 0.5254], ["Ta", 0.0436, 0.8715, 0.6536], ["O", 0.6618, 0.0145, 0.5523], ["O", 0.1379, 0.5757, 1.0], ["O", 0.0891, 0.9545, 0.5185], ["O", 0.981, 0.6501, 0.3629], ["O", 0.9876, 0.7554, 0.9109], ["O", 0.1156, 0.9649, 0.9841], ["O", 0.6969, 0.0365, 0.1349], ["Ta", 0.5067, 0.3602, 0.6026], ["Ta", 0.3208, 0.9496, 0.0102], ["O", 0.6779, 0.8282, 0.9903], ["O", 0.3024, 0.9288, 0.6], ["O", 0.1877, 0.6097, 0.5246], ["Ta", 0.856, 0.0914, 0.164], ["O", 0.4875, 0.421, 0.9395], ["O", 0.2629, 0.0775, 0.1048], ["O", 0.8404, 0.5858, 0.8194], ["Ta", 0.6891, 0.3142, 0.3104], ["Ta", 0.1676, 0.1264, 0.2302], ["Ta", 0.1232, 0.5667, 0.372], ["Ta", 0.9767, 0.5816, 0.9093], ["O", 0.3166, 0.5228, 0.8137], ["O", 0.4632, 0.0099, 0.085], ["Ta", 0.6271, 0.7489, 0.3326], ["O", 0.8014, 0.1596, 0.783], ["O", 0.8076, 0.4314, 0.2636], ["O", 0.0523, 0.4966, 0.2249], ["O", 0.7591, 0.6698, 0.2664], ["O", 0.6163, 0.0941, 0.8959], ["Ta", 0.5304, 0.6388, 0.6688], ["Ta", 0.5553, 0.0415, 0.4242], ["O", 0.5329, 0.6276, 0.8365], ["O", 0.3852, 0.329, 0.4837], ["O", 0.4092, 0.3222, 0.7242], ["O", 0.43, 0.5254, 0.6017], ["O", 0.884, 0.3683, 0.7381], ["O", 0.5435, 0.7393, 0.172], ["Ta", 0.1576, 0.3922, 0.0335], ["O", 0.5453, 0.9075, 0.3349], ["Ta", 0.2477, 0.6393, 0.1123], ["O", 0.3969, 0.6305, 0.0139], ["O", 0.2477, 0.634, 0.2811], ["O", 0.0319, 0.1785, 0.8751], ["O", 0.7316, 0.9373, 0.7409], ["O", 0.8717, 0.1868, 0.0392], ["O", 0.2337, 0.3351, 0.9066], ["O", 0.6082, 0.2252, 0.6357], ["O", 0.5587, 0.6626, 0.4448], ["O", 0.4054, 0.0759, 0.4714], ["O", 0.08, 0.5676, 0.7762], ["Ta", 0.8943, 0.5698, 0.2324], ["Ta", 0.6236, 0.4168, 0.0206], ["Be", 0.2965, 0.3826, 0.7874], ["O", 0.7058, 0.6716, 0.6509], ["O", 0.7334, 0.8295, 0.441], ["O", 0.8119, 0.1927, 0.2894], ["O", 0.0324, 0.9796, 0.7687], ["O", 0.1275, 0.4069, 0.4282], ["O", 0.2787, 0.4695, 0.1205], ["O", 0.2114, 0.4133, 0.6601], ["Ta", 0.2348, 0.0383, 0.4816], ["Ta", 0.0176, 0.8456, 0.0438], ["O", 0.1961, 0.1669, 0.5925], ["Ta", 0.8944, 0.2657, 0.8731], ["O", 0.8711, 0.5192, 0.5434], ["O", 0.1501, 0.7598, 0.703], ["O", 0.0144, 0.0713, 0.2295], ["O", 0.1341, 0.2686, 0.1435], ["O", 0.2087, 0.1948, 0.3794], ["O", 0.2241, 0.9867, 0.3246], ["O", 0.0955, 0.7468, 0.144]]}, "structure_after_r2scan": {"lattice_angstrom": [[10.94, 0.382, 0.174], [0.382, 11.588, 0.167], [0.174, 0.167, 10.911]], "sites_fractional": [["O", 0.2843, 0.9959, 0.859], ["Ta", 0.4168, 0.9001, 0.747], ["Be", 0.424, 0.5429, 0.9019], ["Be", 0.1331, 0.0523, 0.8783], ["O", 0.3734, 0.7229, 0.6882], ["O", 0.5738, 0.3215, 0.1587], ["O", 0.4313, 0.8308, 0.9122], ["Ta", 0.74, 0.8284, 0.5887], ["O", 0.5204, 0.0199, 0.7482], ["Ta", 0.2414, 0.6075, 0.6753], ["O", 0.7521, 0.3433, 0.922], ["O", 0.5677, 0.8177, 0.6674], ["Ta", 0.5445, 0.7074, 0.0064], ["O", 0.5846, 0.18, 0.348], ["O", 0.6285, 0.3925, 0.4361], ["O", 0.8853, 0.6281, 0.0527], ["O", 0.8642, 0.9453, 0.0604], ["Ta", 0.6901, 0.0828, 0.7223], ["O", 0.9102, 0.7799, 0.5943], ["O", 0.9901, 0.4123, 0.9466], ["O", 0.2921, 0.8097, 0.1111], ["Ta", 0.6594, 0.9727, 0.0328], ["O", 0.646, 0.4689, 0.6574], ["Ta", 0.8203, 0.5012, 0.65], ["O", 0.6522, 0.577, 0.0389], ["Ta", 0.2282, 0.3169, 0.5323], ["Ta", 0.0146, 0.8625, 0.6924], ["O", 0.6654, 0.0042, 0.5486], ["O", 0.1251, 0.5704, 0.0009], ["O", 0.0648, 0.9772, 0.58], ["O", 0.9386, 0.6619, 0.3212], ["O", 0.9692, 0.7642, 0.8675], ["O", 0.1321, 0.9842, 0.024], ["O", 0.7014, 0.0426, 0.1832], ["Ta", 0.5201, 0.3582, 0.6054], ["Ta", 0.3224, 0.9454, 0.0293], ["O", 0.6711, 0.8183, 0.9803], ["O", 0.3036, 0.9342, 0.6246], ["O", 0.1688, 0.6097, 0.5178], ["Ta", 0.8616, 0.1031, 0.1713], ["O", 0.5, 0.4294, 0.9419], ["O", 0.303, 0.0663, 0.149], ["O", 0.8366, 0.5731, 0.8011], ["Ta", 0.6735, 0.3146, 0.2985], ["Ta", 0.1671, 0.1121, 0.2461], ["Ta", 0.0673, 0.5623, 0.3895], ["Ta", 0.9771, 0.5863, 0.8952], ["O", 0.3151, 0.5296, 0.8187], ["O", 0.4935, 0.9823, 0.0568], ["Ta", 0.5961, 0.7518, 0.3354], ["O", 0.8287, 0.1619, 0.7653], ["O", 0.7651, 0.4266, 0.1936], ["O", 0.0099, 0.4755, 0.2325], ["O", 0.7113, 0.6352, 0.2874], ["O", 0.6724, 0.0742, 0.9032], ["Ta", 0.5359, 0.6385, 0.6561], ["Ta", 0.5493, 0.0424, 0.4223], ["O", 0.5375, 0.6277, 0.8328], ["O", 0.3955, 0.3229, 0.4915], ["O", 0.4261, 0.3293, 0.7398], ["O", 0.4269, 0.5271, 0.6041], ["O", 0.9039, 0.3667, 0.7129], ["O", 0.5253, 0.7424, 0.1737], ["Ta", 0.1499, 0.3909, 0.0523], ["O", 0.5283, 0.9172, 0.3257], ["Ta", 0.2275, 0.6447, 0.1144], ["O", 0.389, 0.6256, 0.0214], ["O", 0.1903, 0.6344, 0.2814], ["O", 0.0633, 0.1773, 0.8615], ["O", 0.7974, 0.9372, 0.7125], ["O", 0.8853, 0.1882, 0.0325], ["O", 0.2409, 0.3415, 0.9222], ["O", 0.6238, 0.2166, 0.6309], ["O", 0.5197, 0.691, 0.4687], ["O", 0.3992, 0.0761, 0.4875], ["O", 0.0849, 0.5777, 0.7616], ["Ta", 0.8602, 0.5664, 0.2072], ["Ta", 0.6379, 0.4139, 0.0264], ["Be", 0.3022, 0.3919, 0.7984], ["O", 0.7168, 0.663, 0.6176], ["O", 0.7273, 0.8251, 0.419], ["O", 0.8201, 0.2123, 0.2931], ["O", 0.0384, 0.9609, 0.8318], ["O", 0.1264, 0.4043, 0.4264], ["O", 0.2618, 0.4704, 0.1381], ["O", 0.2204, 0.417, 0.6635], ["Ta", 0.2172, 0.0404, 0.5172], ["Ta", 0.0083, 0.8751, 0.992], ["O", 0.1892, 0.1785, 0.6168], ["Ta", 0.917, 0.265, 0.8614], ["O", 0.9229, 0.5257, 0.5158], ["O", 0.1521, 0.767, 0.694], ["O", 0.0089, 0.0486, 0.2405], ["O", 0.1273, 0.2515, 0.1498], ["O", 0.1993, 0.1878, 0.3912], ["O", 0.2051, 0.9772, 0.3628], ["O", 0.0814, 0.7611, 0.0897]]}, "run_times": ["r²SCAN and HSE06 on the channel in our DFT code, 2 runs (3 to 12 atoms): 8 to 30 s each on 16 vCPUs (AMD EPYC, Intel Xeon).", "melt, quench and vibrations of the glass with PET-MAD, 6 runs (97 atoms): 1,395 to 1,918 s each on 4 vCPUs (AMD EPYC).", "r²SCAN relaxation of the glass in our DFT code, 6 runs (97 atoms): 263 to 558 s each on 16 vCPUs (AMD EPYC, Intel Xeon).", "levels of the glass in our DFT code, once with HSE06 and twice with dielectric-dependent PBE0, 6 runs (97 atoms): 185 to 330 s each on 16 vCPUs (AMD EPYC).", "melt and quench of the film with PET-MAD, 16 runs (123 atoms): 1,360 to 2,225 s each on 4 vCPUs (AMD EPYC).", "relaxation of the sheet on the film with PET-MAD and D3, 16 runs (159 atoms): 484 to 1,127 s each on 4 vCPUs (AMD EPYC).", "r²SCAN+rVV10 relaxation of the stack in our DFT code, 16 runs (159 atoms): 62 to 156 s each on 16 vCPUs (AMD EPYC, Intel Xeon)."]}